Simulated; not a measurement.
{"material": "amorphous In₀.₆Ta₀.₄O₁.₉ on GaP", "family": "amorphous insulators on silicon, germanium and other cubic channels", "design": {"channel": "GaP", "host": "In", "guest": "Ta", "share": 0.4, "nitrogen": 0}, "what": "one cell of amorphous In₀.₆Ta₀.₄O₁.₉", "formula": "In23Ta15O72", "method": "Quenched from the melt with the learned potential PET-MAD, which also gave the vibrations, and relaxed with its cell in r²SCAN (our DFT code). The gap with vibrations is from one snapshot, so its difference from the gap at rest is noisy. A gap is at Γ. It passes over one filled level for every 20 anions, and up to as many empty ones that are spread over fewer than ten atoms. The optical permittivity is from r²SCAN in VASP.", "check_against_measurements": {"summary": "This method failed its check, against internal photoemission from one group on 12 channels and photoemission from seven groups on silicon. Between channels, a change in the insulator's conduction edge over the channel's valence edge was 0.68 eV off (root mean square), where 0.5 was allowed and predicting no change gives 0.70. A change of insulator was 0.69 eV off for electrons, against 0.64, and 0.87 for holes, against 0.92. Without silica, both were about twice as far off as predicting no change. Against internal photoemission, the conduction edges of insulators other than silica lay 0.5 eV too low on silicon, on average, and 0.5 eV too high on germanium. Barriers for holes were 0.7 eV too high on average, and Al₂O₃'s and HfO₂'s on silicon 0.9 to 2.3 eV too high. Nine of the alloy channels weren't compared, SiGe among them. The channel's gap, which the barrier for electrons subtracts, is unchecked, as are the density, the permittivity and the bonds.", "properties": {}}, "caveats": ["By our own rule, a cell is partly crystallised if its cations' strongest Bragg peak is over half a perfect crystal's. Glassy ones have 0.15 to 0.4 of it, and some lie between.", "The hybrid's gaps of these glasses can miss those of real films by about 2 eV either way. Silica's is 9.9 eV against a measured 8.9 (Afanas'ev and Stesmans, 2000)."], "quench_ps": 15.3, "partly_crystallised": false, "density_g_cm3": 7.382, "optical_permittivity_zz": 4.374, "gap_ev": {"r2scan": 2.69, "hse06": 3.701, "dielectric_dependent_pbe0": 4.243, "dielectric_dependent_pbe0_with_vibrations": 4.094}, "cations": {"In": {"anions_around": 5.565, "median_bond_angstrom": 2.155}, "Ta": {"anions_around": 5.933, "median_bond_angstrom": 1.984}}, "largest_force_left_ev_angstrom": 0.028, "structure_from_learned_potential": {"lattice_angstrom": [[11.346, 0.0, 0.0], [0.0, 11.346, 0.0], [0.0, 0.0, 11.346]], "sites_fractional": [["O", 0.5165, 0.9266, 0.7473], ["In", 0.995, 0.7968, 0.7086], ["O", 0.508, 0.8954, 0.0249], ["O", 0.6071, 0.921, 0.5499], ["In", 0.766, 0.0588, 0.0681], ["O", 0.5079, 0.1242, 0.5475], ["In", 0.579, 0.4569, 0.4987], ["O", 0.9102, 0.4817, 0.1068], ["O", 0.461, 0.3317, 0.1006], ["Ta", 0.0954, 0.3187, 0.9204], ["O", 0.1285, 0.1416, 0.9091], ["Ta", 0.392, 0.3908, 0.7658], ["O", 0.2132, 0.3307, 0.7921], ["Ta", 0.168, 0.3643, 0.622], ["O", 0.6188, 0.7132, 0.6828], ["O", 0.1744, 0.1398, 0.1668], ["O", 0.7443, 0.0372, 0.7025], ["Ta", 0.9854, 0.5388, 0.241], ["In", 0.3342, 0.671, 0.598], ["O", 0.4838, 0.2879, 0.8598], ["O", 0.2338, 0.3219, 0.0235], ["In", 0.6736, 0.9169, 0.3701], ["In", 0.859, 0.4195, 0.7105], ["O", 0.6992, 0.3123, 0.4488], ["Ta", 0.5879, 0.3109, 0.9959], ["O", 0.5236, 0.875, 0.2796], ["O", 0.7584, 0.5293, 0.56], ["O", 0.3274, 0.7336, 0.7706], ["In", 0.9359, 0.6014, 0.9549], ["In", 0.6353, 0.576, 0.7981], ["O", 0.1332, 0.7221, 0.6152], ["O", 0.8343, 0.654, 0.2515], ["O", 0.7123, 0.851, 0.867], ["O", 0.6952, 0.1855, 0.9554], ["O", 0.1283, 0.8439, 0.3077], ["Ta", 0.6847, 0.8624, 0.692], ["O", 0.5821, 0.6639, 0.1386], ["Ta", 0.0166, 0.1994, 0.2076], ["O", 0.8734, 0.4775, 0.3608], ["In", 0.429, 0.5908, 0.0449], ["O", 0.1464, 0.5225, 0.2619], ["In", 0.9209, 0.0238, 0.4481], ["Ta", 0.4399, 0.9715, 0.5985], ["O", 0.8215, 0.5609, 0.81], ["O", 0.6552, 0.5398, 0.3398], ["O", 0.3159, 0.9993, 0.7159], ["O", 0.2316, 0.6499, 0.4231], ["Ta", 0.0707, 0.9953, 0.9306], ["In", 0.2194, 0.0129, 0.3167], ["O", 0.5404, 0.6858, 0.9172], ["O", 0.0255, 0.6847, 0.1385], ["O", 0.3872, 0.5776, 0.2289], ["O", 0.6865, 0.3457, 0.1475], ["In", 0.7185, 0.5294, 0.1541], ["O", 0.2625, 0.5146, 0.6878], ["O", 0.0522, 0.0926, 0.3418], ["O", 0.03, 0.9244, 0.0877], ["O", 0.0578, 0.9154, 0.5262], ["O", 0.7456, 0.8847, 0.1169], ["O", 0.0073, 0.2715, 0.0581], ["O", 0.8995, 0.0473, 0.9399], ["O", 0.7328, 0.2897, 0.7098], ["O", 0.0437, 0.7222, 0.8668], ["In", 0.1802, 0.8026, 0.1168], ["O", 0.8929, 0.1741, 0.5485], ["O", 0.3868, 0.1231, 0.2763], ["In", 0.9097, 0.3296, 0.46], ["Ta", 0.7909, 0.6244, 0.4264], ["In", 0.3775, 0.8809, 0.8645], ["O", 0.2827, 0.3421, 0.2627], ["O", 0.8568, 0.8845, 0.351], ["O", 0.9561, 0.2945, 0.8202], ["O", 0.9703, 0.6651, 0.4241], ["O", 0.7305, 0.0833, 0.4057], ["O", 0.6726, 0.7389, 0.4247], ["In", 0.6905, 0.2236, 0.285], ["Ta", 0.4611, 0.9951, 0.159], ["In", 0.9082, 0.8218, 0.1888], ["Ta", 0.6523, 0.7816, 0.004], ["O", 0.4438, 0.3768, 0.3999], ["O", 0.0048, 0.4219, 0.5989], ["O", 0.7754, 0.6674, 0.0195], ["O", 0.0122, 0.3338, 0.2981], ["O", 0.397, 0.108, 0.05], ["O", 0.2909, 0.0551, 0.486], ["O", 0.38, 0.8385, 0.5253], ["O", 0.2767, 0.6867, 0.0186], ["O", 0.3689, 0.4983, 0.8954], ["In", 0.3792, 0.2174, 0.4517], ["In", 0.1609, 0.0362, 0.6291], ["In", 0.2116, 0.6184, 0.8545], ["Ta", 0.1058, 0.7531, 0.4505], ["O", 0.2181, 0.9145, 0.9526], ["O", 0.835, 0.8121, 0.6324], ["O", 0.1281, 0.2096, 0.596], ["O", 0.0806, 0.4885, 0.9121], ["O", 0.3491, 0.3057, 0.6238], ["O", 0.6098, 0.0883, 0.18], ["In", 0.519, 0.686, 0.3185], ["In", 0.6925, 0.1636, 0.5738], ["O", 0.6321, 0.4611, 0.9535], ["O", 0.5236, 0.4682, 0.6882], ["In", 0.8237, 0.1596, 0.8119], ["O", 0.8561, 0.1459, 0.2047], ["Ta", 0.3188, 0.238, 0.1351], ["Ta", 0.3037, 0.4892, 0.3472], ["O", 0.2117, 0.4148, 0.4725], ["O", 0.3136, 0.915, 0.1883], ["O", 0.4386, 0.588, 0.4628], ["O", 0.0485, 0.9643, 0.7657]]}, "structure_after_r2scan": {"lattice_angstrom": [[10.948, 0.007, -0.209], [0.007, 11.487, 0.368], [-0.209, 0.368, 11.655]], "sites_fractional": [["O", 0.4849, 0.9247, 0.7378], ["In", 0.9873, 0.8108, 0.6988], ["O", 0.5133, 0.9053, 0.0269], ["O", 0.5702, 0.9109, 0.5445], ["In", 0.773, 0.0483, 0.0784], ["O", 0.4876, 0.1276, 0.5498], ["In", 0.6093, 0.449, 0.4739], ["O", 0.9015, 0.4807, 0.1127], ["O", 0.4391, 0.3755, 0.104], ["Ta", 0.0894, 0.3188, 0.9164], ["O", 0.1276, 0.1444, 0.9096], ["Ta", 0.3959, 0.3978, 0.7708], ["O", 0.2016, 0.3299, 0.786], ["Ta", 0.1769, 0.3837, 0.619], ["O", 0.5951, 0.7156, 0.688], ["O", 0.1756, 0.1434, 0.164], ["O", 0.7139, 0.0405, 0.7133], ["Ta", 0.9974, 0.5292, 0.2377], ["In", 0.4183, 0.6625, 0.6179], ["O", 0.496, 0.296, 0.8634], ["O", 0.2245, 0.3191, 0.0303], ["In", 0.6645, 0.9114, 0.3839], ["In", 0.8456, 0.422, 0.7073], ["O", 0.7296, 0.3008, 0.4405], ["Ta", 0.5691, 0.2925, 0.0163], ["O", 0.5162, 0.8651, 0.2787], ["O", 0.765, 0.5229, 0.5541], ["O", 0.3319, 0.7281, 0.7537], ["In", 0.9391, 0.6033, 0.9542], ["In", 0.6334, 0.5861, 0.8249], ["O", 0.1197, 0.7036, 0.6356], ["O", 0.8754, 0.6573, 0.2658], ["O", 0.6983, 0.8437, 0.862], ["O", 0.6922, 0.1847, 0.9716], ["O", 0.1103, 0.8449, 0.3285], ["Ta", 0.6606, 0.8734, 0.695], ["O", 0.5879, 0.6653, 0.1324], ["Ta", 0.0169, 0.2063, 0.2022], ["O", 0.9291, 0.4908, 0.39], ["In", 0.426, 0.5644, 0.0424], ["O", 0.1656, 0.515, 0.2481], ["In", 0.9247, 0.009, 0.4394], ["Ta", 0.3982, 0.9774, 0.5868], ["O", 0.8173, 0.5511, 0.8135], ["O", 0.678, 0.5332, 0.3211], ["O", 0.2818, 0.0223, 0.6867], ["O", 0.2302, 0.6433, 0.4193], ["Ta", 0.0692, 0.998, 0.9248], ["In", 0.2136, 0.0026, 0.2996], ["O", 0.5256, 0.6941, 0.923], ["O", 0.0375, 0.6772, 0.124], ["O", 0.3928, 0.5783, 0.2283], ["O", 0.6711, 0.3228, 0.1597], ["In", 0.7103, 0.5108, 0.1424], ["O", 0.2669, 0.5187, 0.6722], ["O", 0.0526, 0.0955, 0.3372], ["O", 0.0447, 0.9225, 0.0833], ["O", 0.0603, 0.9187, 0.5448], ["O", 0.7688, 0.869, 0.1029], ["O", 0.9946, 0.2705, 0.0511], ["O", 0.8928, 0.0453, 0.9425], ["O", 0.7239, 0.2843, 0.6936], ["O", 0.039, 0.7278, 0.8594], ["In", 0.1888, 0.7919, 0.0863], ["O", 0.9312, 0.1484, 0.5526], ["O", 0.3896, 0.1049, 0.2521], ["In", 0.9373, 0.3138, 0.4642], ["Ta", 0.8273, 0.6297, 0.4298], ["In", 0.3872, 0.8397, 0.875], ["O", 0.2892, 0.3225, 0.2866], ["O", 0.8441, 0.9051, 0.3254], ["O", 0.9384, 0.2928, 0.8255], ["O", 0.963, 0.7103, 0.4741], ["O", 0.7284, 0.0722, 0.43], ["O", 0.688, 0.7312, 0.4161], ["In", 0.6994, 0.2002, 0.2929], ["Ta", 0.4662, 0.9863, 0.1622], ["In", 0.9422, 0.8228, 0.2068], ["Ta", 0.6574, 0.7814, 0.0101], ["O", 0.4464, 0.3819, 0.417], ["O", 0.0022, 0.4029, 0.6117], ["O", 0.7703, 0.6559, 0.0085], ["O", 0.0037, 0.3368, 0.2872], ["O", 0.4561, 0.1628, 0.0624], ["O", 0.2931, 0.0512, 0.4554], ["O", 0.3163, 0.8311, 0.5286], ["O", 0.2918, 0.6903, 0.9921], ["O", 0.348, 0.4959, 0.8876], ["In", 0.3424, 0.2315, 0.4671], ["In", 0.109, 0.0738, 0.6276], ["In", 0.2003, 0.6215, 0.8243], ["Ta", 0.1511, 0.765, 0.4843], ["O", 0.2222, 0.9135, 0.9321], ["O", 0.8129, 0.8379, 0.6356], ["O", 0.1624, 0.231, 0.5507], ["O", 0.075, 0.4873, 0.9023], ["O", 0.3578, 0.3205, 0.6331], ["O", 0.629, 0.0529, 0.2038], ["In", 0.5402, 0.6764, 0.3042], ["In", 0.6773, 0.1612, 0.574], ["O", 0.6128, 0.4617, 0.9805], ["O", 0.5192, 0.4952, 0.7062], ["In", 0.7995, 0.1607, 0.8216], ["O", 0.8572, 0.1424, 0.2061], ["Ta", 0.3248, 0.2497, 0.1507], ["Ta", 0.3129, 0.5017, 0.356], ["O", 0.2035, 0.4292, 0.4647], ["O", 0.3059, 0.9121, 0.1695], ["O", 0.4579, 0.5933, 0.4573], ["O", 0.024, 0.9774, 0.7674]]}, "run_times": ["r²SCAN and HSE06 on the channel's crystal in our DFT code (8 atoms): 15 s on 16 vCPUs (AMD EPYC).", "melt, quench and vibrations of the glass with PET-MAD, 6 runs (110 atoms): 919 to 1,064 s each on 4 vCPUs (Intel Xeon).", "r²SCAN relaxation of the glass in our DFT code, 6 runs (110 atoms): 269 to 684 s each on 16 vCPUs (AMD EPYC, Intel Xeon).", "levels of the glass in our DFT code, once with HSE06 and twice with dielectric-dependent PBE0, 6 runs (110 atoms): 486 to 1,222 s each on 16 vCPUs (Intel Xeon).", "melt and quench of the insulator on the channel with PET-MAD, 10 runs (222 atoms): 663 to 2,056 s each on 16 vCPUs (AMD EPYC, Intel Xeon).", "r²SCAN relaxation of the stack in our DFT code, 10 runs (222 atoms): 133 to 417 s each on 16 vCPUs (AMD EPYC, Intel Xeon)."]}